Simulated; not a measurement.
{"formula": "ZnTa2O6", "space_group": "P4_2/mnm", "property": "point defect", "of": {"defect": "interstitial H"}, "method": {"name": "r²SCAN supercell at one k-point, searched from several starting structures in PBEsol, corrected for its size, and set against HSE06's band edges", "program": "VASP 6.6.1, with our DFT code for the band edges and the permittivity, and pydefect 0.10.1 for the correction", "known_error": "This sort of defect wasn't checked systematically, but donors' levels deeper than 0.1 eV were 0.4 eV from measured ones on average, and anion vacancies' 0.6 eV; formation energies were 0.5 eV off for Schottky and Frenkel pairs, nearly all in halides, and a like calculation of neutral oxygen vacancies was 0.8 eV off."}, "notes": ["Charges from +1 to −1 were calculated, in a supercell of 72 atoms whose images lie 9.5 Å apart. There, at one mean-value k-point, away from Γ, VASP relaxed twelve defect structures with PBEsol, and then, with r²SCAN, the best at each charge that the defect held. A relaxation stops, often at its first step in the second functional, once it is predicted to gain under 4 meV more in the first or 8 meV in the second, and that gain is counted. One that runs out of steps may have up to 50 meV left. The size correction (after Kumagai and Oba) uses a static permittivity of 38 to 40 by axis.", "Only its likeliest places were calculated, so a lower one may have been missed. Only the nearest neighbours are listed, so longer bonds may be left out. In such a compound of Ta, HSE06's gap may be too wide as well as too narrow, and the levels' depths err with it. The edges' error also passes into the formation energies of charged states, and of those with a shallow or localised carrier.", "The remaining notes are on the crystal's structure and ground state.", "In a wide-gap oxide of Ti, V, Nb, Ta, Mo or W, the gap in r²SCAN is typically 0 to 15% below the measured edge of absorption, by our tests."], "caution": "Some of these results are doubtful; see the notes after them.", "structure": {"cell": {"a": 4.739, "c": 9.188}, "sites": [["Zn", "2a", 0, 0, 0], ["Ta", "4e", 0, 0, 0.332], ["O", "4f", 0.3109, 0.3109, 0], ["O", "8j", 0.2957, 0.2957, 0.323]], "relaxed_in": "r²SCAN", "starting_structure": "a calculated one from the Materials Cloud three-dimensional crystals database, as copied in the data set Massive Atomic Diversity"}, "values": {"host_band_gap_eV": 4.47, "stable_charges": [1, 0, -1], "transition_levels": [{"charges": "+1/0", "above_valence_band_eV": null, "below_conduction_band_eV": null}, {"charges": "0/-1", "above_valence_band_eV": null, "below_conduction_band_eV": null}], "formation_energy_with_fermi_level_at_valence_band_top_eV": {"+1": -2.07, "0": null, "-1": 6.18}, "formation_energy_with_fermi_level_in_mid_gap_eV": 0.17, "growth_for_these_energies": {"favours_the_defect": "most", "chemical_potentials_from_elements_at_0_K_eV": {"H": -0.71}, "in_equilibrium_with": ["H₂ gas at 1000 K and 1 bar"]}, "unpaired_electrons": {"+1": 0, "0": 1, "-1": 0}}, "ground_state": {"method": "r²SCAN", "program": "our DFT code", "energy_above_hull_meV_per_atom": 7, "magnetic_order": "none"}, "notes_on_the_results": {"notes": ["Aligned by the mean electrostatic potential, HSE06's valence-band top lies 0.72 eV below r²SCAN's, and its conduction-band bottom 0.33 eV above r²SCAN's, whose gap is 3.42 eV with the supercell's settings. These values leave out spin–orbit coupling, which narrows the ground state's gap by 0.02 eV. Unless it is said below, a deep level stays put while those edges move, so its depth changes by that edge's shift.", "The charges' crossing (+1/−1) lies 4.12 eV above the valence-band top.", "At a charge of +1, it has 1 O at 0.99 Å. At a charge of −1, it has 2 Ta at 1.78 Å and 4 O at 1.96 to 2.06 Å. At a charge of 0 the defect has the localised electron. It is shared by two Ta, which close from 3.10 to 2.89 Å and hold 35% of its orbital each.", "The following capture's numbers are only for information, and aren't settled, since the energy of one of its two charges isn't. At a charge of 0 the defect can capture a hole from the valence-band top, which frees 4.07 eV. The atoms then move, by 2.9 amu^½ Å in mass-weighted distance, and give 1.09 eV to phonons, so the emission peaks at 2.98 eV. Of that relaxation, 0.34 eV is the correction for the cell's size, mostly for the ions' polarisation beyond it. The motion and its forces are only those within the cell. By the forces that set off that motion, the phonons' mean energy is 67 meV, and so the Huang–Rhys factor is 16. That makes the band 0.64 eV wide at half its height in the cold, and 0.69 eV at 300 K. The two states' parabolas cross 2.0 eV up, which is the classical barrier to capture without light. Any error in HSE06's gap passes into these energies.", "An electron traps itself beside it by 0.40 eV, and in the perfect crystal by 0.41 eV, so the defect hardly binds it, and the energy and levels at a charge of 0 aren't counted.", "These numbers aren't settled, and are only for information. With the Fermi level at the valence-band top, the formation energy came out at 2.00 eV at a charge of 0. A localised carrier's energy is from an orbital of the distorted cell without it, and moves with its band edge from r²SCAN to HSE06. Counted from the valence-band top, the runs put the level (+1/0) at 4.07 eV and the level (0/−1) at 4.18 eV.", "H₂ is taken as no richer than at 1000 K and 1 bar, and all else is at 0 K. Steam and hydrogen's other gaseous compounds are counted only as solids at 0 K, so in a crystal that hydrogen reduces easily the true formation energy is higher. With the Fermi level less than 2.07 eV above the valence-band top its energy is below zero, so it would form until it had pushed the Fermi level back.", "The remaining notes are on the crystal's structure and ground state.", "The crystal lies 7 meV per atom above another structure of this formula, a measured one (COD 2002311) in space group Pbcn."]}, "run_times": {"this_property": ["Our DFT code, r²SCAN single point (18 atoms, 75 k-points): 10 s on 4 vCPUs (AMD EPYC).", "Our DFT code, HSE06 single point with band energies (18 atoms, 32 k-points, bands at 1 k-point): 25 s on 16 vCPUs (AMD EPYC).", "Our DFT code, r²SCAN single point with band energies (18 atoms, 108 k-points, bands at 4 k-points): 9 s on 4 vCPUs (AMD EPYC).", "Our DFT code, r²SCAN DFPT Γ-point phonons, permittivity and Born charges with their ground state (18 atoms, 75 k-points, further k-points of its own for the field's response): 22 s on 16 vCPUs (AMD EPYC).", "pydefect, finite-size charge corrections, 18 runs: 2 to 6 s each on 4 vCPUs (AMD EPYC), summing to 55 s.", "Its runs, timed or not, include those on the perfect crystal, and any on an element, but not those behind its hull of competing phases."]}}